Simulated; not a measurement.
{"formula": "KYMgCl6", "space_group": "P-31c", "property": "spin–orbit splittings at the band edges", "method": {"name": "r²SCAN with spin–orbit coupling", "program": "dft", "known_error": "In our tests on 11 semiconductors with no atom heavier than tellurium, r²SCAN's split-off energies were typically 5% under the measured ones (in Carrier and Wei, arXiv:cond-mat/0403409), while its gaps are usually too narrow, and its spin splittings have had only one test against measurement (Sakano et al., arXiv:1205.3005)."}, "notes": ["The bands, and so the gap, were made self-consistent with spin–orbit coupling, with no atom moved.", "The crystal has an inversion, which with time reversal keeps every level twofold, so no band's spins are split.", "Coordinates of k are in the reciprocal axes of the conventional cell.", "The remaining notes are on the crystal's structure and ground state.", "The gap of a halide in r²SCAN+rVV10 is typically 25 to 35% too narrow, by our tests."], "values": {"r²SCAN_gap_without_the_coupling_eV": 5.76, "r²SCAN_gap_with_the_coupling_eV": 5.75, "valence_top_at": "near k = (0.38, 0, 0)", "conduction_bottom_at": "K", "valence_spin_splitting_meV": 0, "valence_spin_splitting_coefficient_α_eV_Å": 0, "conduction_spin_splitting_meV": 0, "conduction_spin_splitting_coefficient_α_eV_Å": 0}, "structure": {"cell": {"a": 6.694, "c": 13.178}, "sites": [["K", "2b", 0, 0, 0], ["Y", "2c", "1/3", "2/3", 0.25], ["Mg", "2d", "2/3", "1/3", 0.25], ["Cl", "12i", 0.0147, 0.3776, 0.6392]], "relaxed_in": "r²SCAN+rVV10", "starting_structure": "a calculated one from the Alexandria database"}, "ground_state": {"method": "r²SCAN+rVV10", "program": "dft", "energy_above_hull_meV_per_atom": 19, "magnetic_order": "none"}, "notes_on_the_results": {"notes": ["Without the coupling, neither edge is a threefold level that lies clear of the other bands, so no split-off energy is given."]}, "run_times": {"this_property": ["r²SCAN single point, 2 runs (18 atoms): 12 s (32 k-points) and 24 s (108 k-points) on 4 vCPUs (Intel Xeon).", "r²SCAN single point with band energies, 2 runs (18 atoms, 32 k-points): 5 s (bands at 25 k-points) and 7 s (bands at 27 k-points) on 16 vCPUs (AMD EPYC).", "r²SCAN+SOC single point with band energies (18 atoms, 32 k-points, with a search for the band edges over many further k-points): 21 s on 16 vCPUs (Intel Xeon).", "Together these used 11 vCPU-minutes."]}}